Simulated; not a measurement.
{"formula": "NaOsO4", "space_group": "I4_1/a", "property": "magnetic ground state among collinear orders", "method": {"name": "r²SCAN", "program": "dft", "known_error": "On insulators without a U in our tests, it told rightly whether a magnet has a net moment or is an antiferromagnet in 124 of 135, missed measured ordered moments by 0.4 μB on average, and gave an order to 9 of 22 that really have none. Its competing phases and elements may have used any of our builds. Put on one zero, their energies agreed within 0.13 meV per atom in nine of ten, but about one magnetic run in fifty ended in another state."}, "notes": ["The moments are spins alone, and a site's is that within a sphere whose radius is about 0.4 of its atom's shortest bond.", "The values with spin–orbit coupling rest on a further run, with no atom moved and the spins started along c. All the others leave it out."], "caution": "Some of these results are doubtful; see the notes after them.", "values": {"magnetic_order": "antiferromagnetic", "kind_of_order_is_decided_in_this_method": true, "net_moment_μB_per_formula_unit": 0.0, "site_moments_μB": {"Os": [0.29, -0.29], "O": [0.09, -0.09]}, "with_spin_orbit": {"sizes_of_spin_moments_μB": {"Os": 0.27}}, "without_it_on_the_same_k_points": {"sizes_of_spin_moments_μB": {"Os": 0.29}}, "list_of_orders": [{"order": "the ground state's order (spins opposed in all of the Os–Os pairs at 3.96 Å and none at 5.26 Å)", "energy_meV_per_magnetic_atom": -34}, {"order": "spins opposed in 3/4 of the Os–Os pairs at 3.96 Å and half at 5.26 Å", "energy_meV_per_magnetic_atom": -27}, {"order": "spins opposed in half of the Os–Os pairs at 3.96 Å and all at 5.26 Å", "energy_meV_per_magnetic_atom": -21}, {"order": "spins opposed in half of the Os–Os pairs at 3.96 Å and none at 5.26 Å", "energy_meV_per_magnetic_atom": -18.3}, {"order": "parallel spins", "energy_meV_per_magnetic_atom": 0}]}, "structure": {"origin_choice": 2, "cell": {"a": 5.262, "c": 11.786}, "sites": [["Na", "4a", 0, 0.25, 0.125], ["Os", "4b", 0, 0.25, 0.625], ["O", "16f", 0.1545, 0.01, 0.7001]], "relaxed_in": "r²SCAN", "starting_structure": "a calculated one, made by putting other elements into a structure from the Materials Project or the Crystallography Open Database and relaxing it with the learned potential PET-OMat"}, "ground_state": {"method": "r²SCAN", "program": "dft", "energy_above_hull_meV_per_atom": 0}, "notes_on_the_results": {"notes": ["By their coarse meshes of k-points, the list's energies can be several meV off.", "Spins are opposed in all of the Os–Os pairs at 3.95 Å and in none at 5.26 Å. The spins form alternating (001) layers, 2.9 Å apart.", "This is the lowest state found from seven collinear starts. The list's distances and energies, per Os, are from rougher runs with fewer k-points, on the structure relaxed from parallel spins. With the two compared states relaxed and with the full k-points, this state lies 35 meV per Os below parallel spins. The list leaves out further states, from −10.9 up. In the list, the state at 0 is a metal.", "In r²SCAN, a gap as narrow as this crystal's is often half the real one, or less."]}}